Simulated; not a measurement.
{"formula": "Sr2BiMnS5", "space_group": "Cmc2_1", "property": "lattice thermal conductivity", "of": {"temperature_K": 600}, "method": {"name": "the phonons' Boltzmann equation with three-phonon, four-phonon and isotope scattering but none by spins, and wave-like tunnelling between branches, on forces from r²SCAN", "program": "The DFT code, phono3py 4.13 and FourPhonon 1.3, with our own scripts for the force constants", "known_error": "In our tests near 300 K, some in PBEsol, crystals that were too anharmonic for this method or had imaginary modes came out at 0.3 to 4 times the measured value."}, "notes": ["The crystal is taken as perfectly ordered, and any mixing of its elements on one kind of site, as in a solid solution, would usually lower the conductivity, and greatly if their masses differ widely.", "An element's sites are numbered in the order in which the structure lists them.", "Wavevectors q are in the reciprocal axes of the conventional cell. After ≡ comes the shortest equivalent one.", "The vibrations are calculated without spin–orbit coupling, which can shift them with such heavy atoms.", "The remaining notes are on the crystal's structure and ground state.", "Without spin–orbit coupling, the gap in r²SCAN of a compound of Pb, Bi or Po can be far wider than the real one, as it is in PbTe and Bi₂Te₃.", "r²SCAN can choose the wrong magnetic order, or give one to a crystal that really has none."], "caution": "Some of these results are doubtful; see the notes after them.", "structure": {"cell": {"a": 4.078, "b": 17.623, "c": 12.316}, "sites": [["Sr", "4a", 0, 0.1162, 0], ["Sr", "4a", 0, 0.1253, 0.3491], ["Bi", "4a", 0, 0.1978, 0.6526], ["Mn", "4a", 0, 0.4538, 0.2583], ["S", "4a", 0, 0.0152, 0.6784], ["S", "4a", 0, 0.2942, 1.0001], ["S", "4a", 0, 0.3278, 0.3187], ["S", "4a", 0, 0.3436, 0.6739], ["S", "4a", 0, 0.4948, 0.9222]], "relaxed_in": "r²SCAN", "starting_structure": "a calculated one from the Alexandria database"}, "values": {"conductivity_W_per_m_K": null}, "ground_state": {"method": "r²SCAN", "program": "dft", "energy_above_hull_meV_per_atom": 50, "magnetic_order": "antiferromagnetic"}, "notes_on_the_results": {"notes": ["The conductivity isn't settled, since in displacements as large as thermal motion's at 600 K the cubic forces are 30.3% of the harmonic ones, and we trust force constants of the lattice at rest only up to 30%. The fitted force constants give no imaginary phonon.", "Its phonons' widths are on average 13.1% of their frequencies, where we trust this perturbation theory only up to 8%. The solution itself came to 0.57 W/(m K), as a mean over directions. That and the figures below may be far off, and count as no values. In our tests, crystals that were too anharmonic mostly came out at 0.4 to 0.9 times their measured conductivities, but CuI at 4 times. The force constants were fitted to the forces in 40 randomly displaced supercells, without the long-range forces of Born charges, for which the crystal's gap in r²SCAN is too narrow.", "By direction, the solution came to 0.88 W/(m K) along a, 0.39 along b and 0.45 along c.", "The forces are those of the antiferromagnetic state that was calculated, at 0 K. Its spins then have less symmetry than the crystal, so the fit averages the force constants over their domains, and misses the harmonic forces by 3.0%. Heat that the spins carry is left out, and so is their scattering of phonons. That scattering would lower the lattice's part, above all where the spins are disordered. In our test at 300 K, MnF₂, MnO and MnTe, and NiO and Fe₂O₃ with a U, came out at 0.7 to 1.4 times their measured conductivities, but Cr₂O₃ at 3.4 times.", "The heat capacity is 1.66 MJ/(m³ K). In displacements as large as classical thermal motion's, the cubic forces are 30% of the harmonic ones. The strongest bonds set that figure, which says little of a loosely held atom. Over all the modes, most of which carry little heat, the phonons' widths are on average 13.1% of their frequencies. Four-phonon collisions make 18% of the scattering of those that carry the heat.", "Half of the heat is carried by phonons below 34 cm⁻¹, and nine tenths below 117, in a spectrum that reaches 370 and whose widest gap runs from 316 to 362. Half is carried by free paths of over 4.3 nm, in modes that hold 0.89% of the heat capacity. Half is carried by phonons that are faster than 1.9 km/s, and half by those that live longer than 2.3 ps. These medians follow whichever modes still carry the heat, so more scattering can raise them. Those figures are of the mean over directions. In the worst one, half of the heat is carried by modes that hold 0.14% of the heat capacity, and the carriers' velocities have a median component that way of 1.5 km/s, and their lifetimes a median of 3.6 ps. In the best, those are 1.1%, 1.4 km/s and 1.6 ps.", "By frequency, in steps of 20 cm⁻¹ from zero, the shares of the heat are 20, 36, 18, 7, 6, 4, 2, 1, 1 and 1%, with 5% above 200. By branch, counted from the lowest at each wavevector, the first 6 carry 19, 24, 19, 4, 5 and 2%, and the other 48 together 26%.", "These are the 8 modes with the largest shares of the heat on this mesh of 390 wavevectors, each with its number of equivalent wavevectors, its frequency, speed and lifetime, and their joint share: branch 3 at q = (0, 0, 1/5), ×2, 20 cm⁻¹, 3.5 km/s, 11 ps, 3.8%; branch 2 at q = (1/13, 0, 1/5), ×4, 18 cm⁻¹, 2.1 km/s, 14 ps, 3.6%; branch 1 at q = (1/13, 0, 0), ×2, 14 cm⁻¹, 2.3 km/s, 17 ps, 3.1%; branch 3 at q = (1/13, 0, 0), ×2, 28 cm⁻¹, 4.3 km/s, 4.5 ps, 2.9%; branch 2 at q = (0, 1/3, 0), ×2, 15 cm⁻¹, 2.3 km/s, 15 ps, 2.8%; branch 2 at q = (1/13, 1/3, 1/5), ×8, 23 cm⁻¹, 2.0 km/s, 5.8 ps, 2.4%; branch 3 at q = (0, 1/3, 1/5), ×4, 30 cm⁻¹, 3.2 km/s, 3.6 ps, 2.1%; branch 3 at q = (1/13, 0, 1/5), ×4, 34 cm⁻¹, 3.4 km/s, 2.6 ps, 1.8%. The modes nearest Γ also stand for the longer waves that the mesh misses, so their shares, and those of the lowest frequencies, depend on the mesh. The four-phonon rates are sampled at random, so the lifetime and share of a mode that is scattered mostly that way can be far off.", "It would be 13% higher without four-phonon scattering, the same with one isotope of each element, and 2% lower by relaxation times, which treat every collision as resisting the flow. Tunnelling between modes gives 51% of it, or 0.29 W/(m K), which is left out of the shares of the heat above. Our own correction for the longest sound waves, which phono3py's mesh samples poorly, gives 7% of the conductivity. In grains of 100 nm, whose walls scatter every phonon, it is 0.55 W/(m K), or 96% as much. That includes 0.29 W/(m K) of tunnelling, which was calculated again with the walls' scattering added to the modes' widths. Of the heat in those grains, tunnelling aside, half is carried below 37 cm⁻¹ and nine tenths below 122, and the lowest three branches carry 59%. With tunnelling, the conductivity within such a grain is 0.84 W/(m K) along a, 0.38 along b and 0.42 along c. Tunnelling isn't calculated again for the mean values without four-phonon scattering and with one isotope of each element, but is held at 0.29 W/(m K).", "By the fitted force constants, the lowest optical mode at Γ is 39 cm⁻¹, moving the atoms mostly along a, with 92% of its kinetic energy on Bi; and the lowest mode of the waves that double the cell, at q = (1, 0, 1/2) ≡ (0, 1, 1/2), is 12 cm⁻¹, with 34% of its kinetic energy on S (16% on S3), 29% on Sr (15% on Sr1 and 14% on Sr2), 24% on Bi and 13% on Mn. Under 40 cm⁻¹ the fit can be off by tens of cm⁻¹, and can hide a weak instability. A mode can be low because its atoms are heavy, so these shares needn't show which atom is held most loosely.", "At 600 K its phonons are strongly damped. Heat then also shifts their frequencies, which is left out, and can change the value by a third or more.", "Its harmonic spectrum, by frozen waves, leaves it unsettled whether any mode is imaginary. The lowest came out at 24i cm⁻¹ at q = (1/5, 1, 0).", "The remaining notes are on the crystal's structure and ground state.", "Against the structure on which the magnetic orders were first compared, the lowest one's relaxation shifts atoms by up to 0.09 Å.", "The ground state's band edges weren't searched for again with spin–orbit coupling, so its gap with that may be too wide."]}, "run_times": {"this_property": ["Drawing of randomly displaced supercells: 2 s on 4 vCPUs (AMD EPYC).", "r²SCAN single point, 44 runs (spin-polarised): from 75 s (108 atoms, 2×2×2 k-mesh) to 8.1 min (180 atoms, 12 k-points) on 16 vCPUs, summing to 2.8 h.", "phono3py and FourPhonon, phonon Boltzmann transport with three-phonon scattering and randomly sampled four-phonon processes, after a fit of force constants to given forces (18 atoms, 390 three-phonon q-points): 4.4 min on 16 vCPUs (AMD EPYC).", "Together these used 45 vCPU-hours."]}}